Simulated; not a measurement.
{"formula": "YZrZn17", "space_group": "R3m", "property": "Bader charges", "method": {"name": "r²SCAN, with Bader's analysis of the density", "program": "our DFT code", "known_error": "In our tests on over 100 crystals, our DFT code's and VASP's mean charges of an element differed by 0.01 e in the median, and by about 0.3 e at most, in perchlorates, where our DFT code's match a calculation with all the electrons."}, "notes": ["Sites are numbered by element in the order of the structure's list, and are given only where an element's atoms differ by 0.05 e or more.", "A Bader charge is not an oxidation state: in a salt it's usually smaller, and in an alloy it also counts how the atoms share the space.", "Our own script averages the atoms' charges, and gives any maximum of the density on a bond between two like atoms of a non-metal or metalloid to those atoms.", "Electrons between the atoms, as in an electride, count as an atom's unless the density has a maximum there."], "structure": {"cell": {"a": 8.778, "c": 12.856}, "sites": [["Y", "3a", 0, 0, -0.0005], ["Zr", "3a", 0, 0, 0.3318], ["Zn", "3a", 0, 0, 0.5608], ["Zn", "3a", 0, 0, 0.7608], ["Zn", "9b", 0.1652, 0.8348, 0.1489], ["Zn", "9b", 0.169, 0.831, 0.4986], ["Zn", "9b", 0.1753, 0.8247, 0.8451], ["Zn", "18c", 0.0358, 0.367, 0.331]], "relaxed_in": "r²SCAN", "starting_structure": "a calculated one from the Alexandria database"}, "values": {"mean_charges_e": {"Y": 1.61, "Zr": 1.45, "Zn": -0.18}, "charges_of_unlike_sites_e": {"Zn1": -0.15, "Zn2": -0.12, "Zn3": -0.19, "Zn4": -0.14, "Zn5": -0.23, "Zn6": -0.18}, "mean_basin_volumes_Å3": {"Y": 16.1, "Zr": 17.0, "Zn": 14.9}}, "ground_state": {"method": "r²SCAN", "program": "our DFT code", "energy_above_hull_meV_per_atom": 3, "magnetic_order": "none"}, "run_times": {"this_property": ["Our DFT code, r²SCAN single point with Bader charges (19 atoms, 400 k-points): 35 s on 16 vCPUs (AMD EPYC)."]}}